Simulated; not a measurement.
{"material": "amorphous Zr₅₁Al₃₇La₁₂ oxide", "family": "amorphous high-κ oxides", "design": {"base": "Zr", "second": "La", "second_percent": 12, "third": "Al", "third_percent": 37, "fourth": null, "fourth_percent": 0, "nitrogen": 0}, "nominal_atomic_percent": {"Al": 13.43, "La": 4.36, "O": 63.7, "Zr": 18.51}, "method": "One cell of this glass, which learned potentials quenched from the melt and DFT then relaxed. One cell's values scatter about the glass's. Springs kept the hot anions from pairing. So fast a quench leaves more disorder than a real glass has, and the composition may really crystallise or unmix. VASP then calculated the cells in r²SCAN+rVV10 at one k-point, without spin. A learned potential proposes how the ions follow a strain or a field, and directions in which it slides are pinned. That can leave one cell's modulus a fifth too high. The moduli are Voigt's averages, an upper bound. Neighbours are counted within 1.32 times the cation's usual distance to its three nearest anions, and their means are over the cations. The mean bond length averages each kind of bond's median. The formation energy is from the elements' crystals and molecules, with no correction. The electrons' responses are plain r²SCAN's. The spectrum is of independent electrons on a finer mesh, with the empty bands raised by HSE06's shift. Tauc's line is fitted where α is 30,000 to 200,000 per cm, and no gap is given where it ends well below the cells' lowest transitions. The index is at 633 nm, from ε∞ in a finite field, with that spectrum's dispersion.", "check_against_measurements": {"summary": "Against measurements on dense films and bulk glasses of oxides and oxynitrides, this method's mean error, and its root-mean-square error in a change, were: density 1% low and 5% (45 cases); Young's modulus 18% low and 21% (29 cases); index 1% high and 3% (34 cases); dielectric constant κ 3% low and 37% (76 cases); Tauc gap 13% low and 23% (31 cases, and 1 with no value). Over amorphous materials of all sorts, they were 1% high and 2% for 50 bond lengths, and 1% high and 13% for 53 coordination numbers. No formation energy or thermal conductivity was compared.", "properties": {"density": {"bar": "met", "least_change_taken_as_resolved": "12%"}, "Young's modulus": {"bar": "missed, with an error in a change of 21% (23% among films), against a bar of 11% and 64% for predicting no change", "least_change_taken_as_resolved": "26%"}, "refractive index": {"bar": "missed, with an error in a change of 4.1% among films, against a bar of 3.5% and 19% for predicting no change", "least_change_taken_as_resolved": "7%"}, "dielectric constant κ": {"bar": "missed, with an error in a change of 37% (45% among films), against a bar of 15% and 90% for predicting no change", "least_change_taken_as_resolved": "57%"}, "Tauc gap": {"bar": "missed, with an error in a change of 23%, against a bar of 9% and 39% for predicting no change", "least_change_taken_as_resolved": "26%"}, "mean bond length": {"bar": "missed, with an error in a change of 2.7% among films, against a bar of 2% and 22% for predicting no change", "least_change_taken_as_resolved": "4%"}, "mean coordination number": {"bar": "missed, with an error in a change of 13% (15% among films), against a bar of 10% and 69% for predicting no change", "least_change_taken_as_resolved": "17%"}}}, "known_limit": "In the comparison with measurements, five of nine films with much La or Zr had a calculated κ of 1.6 to 1.8 times the measured one, though two of LaLuO₃ had a third too little. So a rise in κ that comes from adding either may not be real.", "atoms_in_the_cell": {"Al": 14, "La": 4, "O": 65, "Zr": 19}, "density_g_per_cm3": 5.024, "youngs_modulus_gpa": 131.5, "mean_coordination": 6.0, "mean_bond_length_angstrom": 2.095, "formation_energy_ev_per_atom": -3.525, "bulk_modulus_gpa": 111.476, "shear_modulus_gpa": 50.445, "failures": [], "structure_from_the_learned_potential": {"cubic_cell_side_angstrom": 10.716, "positions_angstrom": {"Al": [[9.639, 5.422, 7.768], [9.206, 6.224, 0.127], [0.885, 5.863, 5.601], [6.562, 0.008, 10.249], [1.542, 3.817, 7.809], [5.913, 4.174, 3.239], [4.221, 9.535, 0.976], [7.541, 6.156, 2.422], [7.785, 1.322, 7.925], [9.533, 3.14, 9.245], [9.772, 2.49, 1.722], [1.023, 4.403, 0.113], [3.931, 0.368, 3.543], [8.511, 8.844, 8.664]], "La": [[6.25, 6.838, 6.67], [3.833, 2.471, 1.014], [0.586, 0.409, 10.016], [6.12, 7.153, 10.503]], "O": [[0.289, 1.193, 1.688], [4.415, 7.174, 8.512], [5.663, 5.784, 2.367], [1.692, 7.836, 8.975], [6.15, 2.857, 1.968], [9.33, 5.101, 9.454], [0.709, 2.239, 4.605], [1.891, 10.332, 8.125], [2.274, 10.019, 3.532], [2.709, 8.471, 6.606], [0.918, 7.57, 5.044], [8.759, 2.635, 0.295], [1.407, 2.075, 7.361], [4.437, 8.204, 2.076], [7.315, 6.847, 4.213], [4.48, 9.706, 4.578], [7.641, 5.456, 0.629], [1.857, 7.223, 2.344], [7.105, 7.78, 8.492], [8.224, 5.557, 6.767], [6.09, 1.695, 7.271], [7.76, 4.507, 3.107], [0.072, 9.101, 0.815], [5.938, 1.632, 10.392], [9.908, 9.625, 3.372], [10.206, 9.399, 8.767], [0.206, 6.457, 7.199], [2.437, 4.415, 1.205], [9.287, 6.813, 2.13], [7.073, 7.895, 1.836], [7.712, 3.01, 8.748], [1.947, 5.243, 3.86], [6.628, 8.941, 5.697], [10.606, 4.035, 1.848], [10.207, 5.298, 4.596], [2.913, 1.354, 9.884], [7.567, 10.473, 8.843], [10.408, 3.823, 7.604], [5.603, 1.182, 4.196], [4.686, 0.218, 1.917], [2.805, 1.705, 3.18], [4.475, 10.404, 7.493], [1.945, 4.567, 6.234], [5.296, 9.474, 10.276], [9.578, 1.466, 8.312], [3.537, 3.402, 8.13], [8.737, 2.807, 5.737], [8.679, 7.901, 10.416], [6.129, 4.239, 5.098], [7.658, 10.518, 0.937], [0.305, 6.084, 0.427], [9.157, 8.462, 6.779], [8.74, 1.733, 2.969], [5.476, 4.979, 7.884], [4.246, 6.998, 4.362], [3.471, 6.593, 0.223], [2.764, 9.453, 0.008], [10.601, 10.597, 5.64], [0.402, 2.92, 10.087], [1.816, 4.881, 9.223], [3.738, 2.3, 5.837], [7.348, 9.849, 3.492], [5.065, 4.399, 10.515], [7.959, 0.406, 6.235], [4.107, 4.019, 3.271]], "Zr": [[3.572, 5.929, 2.3], [3.162, 1.29, 7.941], [5.919, 8.202, 3.587], [3.817, 5.288, 9.213], [1.546, 7.808, 0.315], [2.537, 3.309, 4.483], [6.978, 1.012, 2.587], [10.313, 1.806, 6.382], [8.74, 9.569, 5.196], [2.743, 8.298, 4.603], [8.35, 4.556, 5.022], [5.816, 0.041, 5.922], [0.593, 8.54, 7.295], [0.299, 5.778, 2.713], [5.248, 3.401, 6.735], [3.448, 8.935, 8.602], [0.634, 0.446, 3.507], [8.891, 8.971, 1.666], [6.917, 3.426, 10.597]]}}, "structure_relaxed_by_dft": {"cubic_cell_side_angstrom": 10.7, "positions_angstrom": {"Al": [[9.627, 5.415, 7.76], [9.196, 6.21, 0.127], [0.896, 5.867, 5.586], [6.548, 10.696, 10.223], [1.54, 3.803, 7.811], [5.899, 4.17, 3.24], [4.204, 9.518, 0.982], [7.538, 6.144, 2.417], [7.772, 1.307, 7.895], [9.505, 3.124, 9.229], [9.738, 2.478, 1.711], [0.997, 4.387, 0.123], [3.919, 0.371, 3.54], [8.51, 8.826, 8.617]], "La": [[6.211, 6.811, 6.648], [3.802, 2.472, 1.031], [0.609, 0.412, 9.987], [6.126, 7.134, 10.466]], "O": [[0.277, 1.19, 1.676], [4.395, 7.148, 8.472], [5.664, 5.791, 2.377], [1.706, 7.819, 8.964], [6.128, 2.864, 1.964], [9.32, 5.078, 9.447], [0.701, 2.26, 4.599], [1.915, 10.315, 8.082], [2.272, 10.007, 3.524], [2.721, 8.453, 6.587], [0.905, 7.589, 5.054], [8.723, 2.632, 0.288], [1.398, 2.06, 7.375], [4.406, 8.2, 2.104], [7.344, 6.836, 4.203], [4.472, 9.697, 4.572], [7.634, 5.434, 0.63], [1.855, 7.216, 2.344], [7.079, 7.778, 8.461], [8.208, 5.548, 6.766], [6.07, 1.67, 7.264], [7.744, 4.49, 3.101], [0.077, 9.092, 0.793], [5.926, 1.617, 10.396], [9.89, 9.599, 3.348], [10.207, 9.387, 8.744], [0.215, 6.438, 7.193], [2.391, 4.44, 1.245], [9.279, 6.795, 2.11], [7.064, 7.881, 1.83], [7.686, 2.996, 8.719], [1.947, 5.276, 3.902], [6.627, 8.908, 5.677], [10.57, 4.021, 1.827], [10.196, 5.305, 4.579], [2.941, 1.36, 9.862], [7.557, 10.448, 8.82], [10.389, 3.813, 7.597], [5.582, 1.196, 4.176], [4.672, 0.223, 1.912], [2.789, 1.706, 3.191], [4.484, 10.371, 7.464], [1.938, 4.555, 6.238], [5.279, 9.446, 10.262], [9.558, 1.456, 8.302], [3.531, 3.413, 8.114], [8.709, 2.816, 5.749], [8.669, 7.876, 10.375], [6.108, 4.256, 5.102], [7.643, 10.488, 0.923], [0.303, 6.075, 0.424], [9.149, 8.452, 6.777], [8.717, 1.724, 2.96], [5.508, 4.947, 7.945], [4.285, 6.994, 4.404], [3.481, 6.6, 0.225], [2.748, 9.448, 0.017], [10.58, 10.598, 5.596], [0.39, 2.904, 10.077], [1.806, 4.86, 9.232], [3.739, 2.304, 5.844], [7.316, 9.859, 3.491], [5.025, 4.389, 10.546], [7.95, 0.396, 6.22], [4.093, 4.031, 3.272]], "Zr": [[3.58, 5.933, 2.299], [3.176, 1.291, 7.911], [5.925, 8.189, 3.584], [3.802, 5.283, 9.211], [1.546, 7.794, 0.306], [2.534, 3.315, 4.498], [6.948, 1.013, 2.561], [10.294, 1.807, 6.368], [8.736, 9.527, 5.174], [2.748, 8.281, 4.579], [8.342, 4.567, 5.012], [5.819, 0.037, 5.891], [0.622, 8.528, 7.274], [0.318, 5.755, 2.701], [5.269, 3.399, 6.75], [3.464, 8.928, 8.585], [0.634, 0.456, 3.5], [8.895, 8.955, 1.642], [6.883, 3.425, 10.561]]}}, "run_times": ["melt and quench on the learned potential PET-MAD-S 1.6, 6 runs (99 to 102 atoms): 3,077 to 3,475 s each on 4 vCPUs (Intel Xeon).", "r²SCAN+rVV10 relaxation in VASP, 6 runs (99 to 102 atoms): 265 to 710 s each on 16 vCPUs (AMD EPYC, Intel Xeon).", "r²SCAN response to a field in VASP, 4 runs (99 to 102 atoms): 1,355 to 2,646 s each on 16 vCPUs (Intel Xeon).", "r²SCAN+rVV10 force constants in VASP, 4 runs (99 to 102 atoms): 548 to 810 s each on 16 vCPUs (AMD EPYC, Intel Xeon).", "r²SCAN+rVV10 elastic constants in VASP, 6 runs (99 to 102 atoms): 751 to 1,518 s each on 16 vCPUs (AMD EPYC, Intel Xeon).", "HSE06 levels in VASP, 4 runs (99 to 102 atoms): 169 to 345 s each on 16 vCPUs (AMD EPYC, Intel Xeon).", "r²SCAN optical spectrum in VASP, 4 runs (99 to 102 atoms): 605 to 1,098 s each on 16 vCPUs (AMD EPYC, Intel Xeon)."]}